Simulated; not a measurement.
{"formula": "NiPdNbTe3", "space_group": "P2_1/m", "property": "band gap", "method": {"name": "HSE06, without phonons or spin–orbit coupling, but for the values that name the coupling", "program": "dft", "known_error": "In our tests HSE06 closed several narrow gaps, of up to 0.3 eV, and an optical one of 0.75 eV. A zero can also be false where the real crystal has a lower symmetry."}, "notes": ["The calculation keeps the crystal's symmetry, so it could miss a gap that needs orbitals or charges to order, or atoms to pair."], "structure": {"cell": {"a": 7.667, "b": 3.719, "c": 10.39, "beta": 106.19}, "sites": [["Ni", "2e", 0.0923, 0.25, 0.0886], ["Pd", "2e", 0.5567, 0.25, 0.4249], ["Nb", "2e", 0.7228, 0.25, 0.7069], ["Te", "2e", 0.0813, 0.25, 0.8415], ["Te", "2e", 0.191, 0.25, 0.4784], ["Te", "2e", 0.4369, 0.25, 0.1572]], "relaxed_in": "r²SCAN+rVV10", "starting_structure": "a calculated one from the Open Quantum Materials Database"}, "values": {"band_gap_eV": 0.0, "band_gap_with_spin_orbit_eV": 0.0}, "ground_state": {"method": "r²SCAN+rVV10", "program": "dft", "energy_above_hull_meV_per_atom": 30, "band_gap_eV": 0.0, "band_gap_with_spin_orbit_eV": 0.0, "magnetic_order": "none"}, "notes_on_the_results": {"notes": ["When HSE06 is made self-consistent with spin–orbit coupling, there is still no gap.", "The remaining notes are on the crystal's structure and ground state.", "The crystal lies 30 meV per atom above another structure of this formula, one from OQMD in space group P2_1/m too but with its atoms arranged differently."]}, "run_times": {"this_property": ["HSE06 single point with band energies (12 atoms, 70 k-points, bands at 12 k-points): 64 s on 16 vCPUs (Intel Xeon).", "HSE06 single point (12 atoms, 70 k-points): 44 s on 16 vCPUs (Intel Xeon).", "r²SCAN+SOC single point with band energies (12 atoms, 100 k-points, with a search for the band edges over many further k-points): 36 s on 16 vCPUs (Intel Xeon).", "HSE06+SOC single point with band energies (12 atoms, 70 k-points, bands at 3 k-points): 12 min on 16 vCPUs (Intel Xeon).", "r²SCAN single point (12 atoms, 36 k-points): 14 s on 4 vCPUs (Intel Xeon).", "r²SCAN single point (12 atoms, 320 k-points): 15 s on 16 vCPUs (Intel Xeon).", "r²SCAN single point with band energies (12 atoms, 160 k-points, bands at 234 k-points): 22 s on 16 vCPUs (Intel Xeon).", "Together these used 4.1 vCPU-hours."]}}